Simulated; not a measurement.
{"series": "the N 1s line of N that is bonded to five Ti and one Hf at an interface, from that of the TiN electrode there, by the stack", "what_changes": "the stack, and the atom's own place and strain", "about": "These values are gathered from the members' own records, and the series may have further members that aren't given here. A pair of members is compared in the methods that have both. The methods disagree on it if two put it in opposite orders, each by more than any stated margin, and it's otherwise too close to tell if one is within that margin. Signs are counted likewise. A percentage is null where the mean size is within the margin. Agreement between methods doesn't show that they're right.", "quantities": [{"quantity": "its shift, in eV", "methods_and_checks": ["XPS binding energies by ΔSCF in VASP 6.6.1, with plane waves to 420 eV and PAW potentials, in the meta-GGA r²SCAN, the meta-GGA LAK and the GGA PBEsol, each self-consistent. A binding energy is the total energy with one core electron taken from one atom, less the ground state's, with the atoms held. The valence electrons relax about the hole. The hole is spherical and has no spin, and the other core electrons are frozen, so there are no multiplets, spin–orbit splittings, satellites or widths. The structures were relaxed beforehand in our DFT code's r²SCAN. The runs have the one k-point (¼, ¼, 0), 0.2 eV of Gaussian smearing and no spin. The electron goes to the Fermi level, so the cell stays neutral. The hole's periodic images are removed by this study's own model of a Gaussian charge between grounded plates, with the oxide's calculated optical permittivity. The metal's electrons screen the hole, partly on its own atom, whose gain is counted in the bands within about 1 eV of the Fermi level. Holes are made only in the metal and within about 5.5 Å of it, since in so small a cell a further one and its images can pull the oxide's conduction band down to the Fermi level. Each binding energy is calculated as a difference from the same line in a gas, and put on an absolute scale by the measured N 1s at 405.56 eV in NH₃ (as given in Huang, J. Chem. Theory Comput., 20, 7990, 2024). A shift uses no measured value. Against measurements, this study's HSE06 values (r²SCAN's at metals) were off on average by 0.32 eV (28.4%) in 55 shifts of atoms at interfaces or defects (with the right sign in 50 of the 51 of 0.3 eV or more), 0.33 eV (12.1%) in 16 shifts between layers (with the right sign in 16 of the 16 of 0.3 eV or more) and 0.42 eV (42% of a typical shift of 1 eV) in 38 lines counted from another element's or from a metal's Fermi level. Our marks are 25% with nine right signs in ten for each of the first two groups, and 0.5 eV for the third. By those, the first misses. Without GeO₂'s values, whose miss led us to change Ge's PAW file, the first group was 0.29 eV (26.6%) off, and the first misses. 49 more measured values have no calculated one. A measured peak's assignment to a bonding is itself often inferred, and some were measured on another shell, as Ga's and Ge's 3d. As a test of the frozen core, HSE06's shifts between gas molecules were set against all-electron ΔSCF in PySCF: N 1s was, on average over 5 shifts, 0.07 eV (2%) off. Each value is one atom's, in one small model, and atoms of one bonding differ by a few tenths of an eV in a glass. The core is frozen but for the hole."], "members": [{"member": "N108 in a stack of amorphous HfO₂ and amorphous SiO₂ between TiN(001) electrodes with 1.7 more O per nm², in the electrode's outer plane at interface 1", "note": "The clean stack has fields of its own, which a charged defect feels: its bands fall towards the boundary between the oxides from both sides, by about 1.2 eV through the SiO₂. ", "r²SCAN": 0.02, "LAK": 0.02, "PBEsol": 0.03}, {"member": "N11 in a stack of amorphous HfO₂ between TiN(001) electrodes with 5.2 more O per nm², in the electrode's outer plane at interface 2", "note": "In r²SCAN this glass's bands lie about 0.3 eV higher in its middle than near its faces, which a charged defect feels. ", "r²SCAN": -0.7, "LAK": -0.74, "PBEsol": -0.66}, {"member": "N12 in a stack of monoclinic HfO₂(010) between TiN(001) electrodes, in the electrode's outer plane at interface 2", "note": "The electrode has drawn O outwards, so that the oxide's outer layers are rebuilt and have O vacancies of their own. ", "r²SCAN": -0.11, "LAK": -0.13, "PBEsol": -0.11}, {"member": "N16 in a stack of amorphous HfO₂ between TiN(001) electrodes, in the electrode's outer plane at interface 2", "r²SCAN": 0.19, "LAK": 0.21, "PBEsol": 0.16}], "agreement": {"margin": 0.1, "all methods": {"on_each_member's_sign": {"agree": 3, "disagree": 0, "too_close_to_tell": 1}, "on_each_pair's_order": {"agree": 6, "disagree": 0}}, "LAK against r²SCAN": {"on_each_member's_sign": {"agree": 3, "disagree": 0, "too_close_to_tell": 1}, "on_each_pair's_order": {"agree": 6, "disagree": 0}, "mean_difference": -0.01, "mean_absolute_difference_as_percent_of_the_mean_size": 7.8, "mean_absolute_difference_in_changes_between_members_as_percent_of_their_mean_size": 7.1}, "PBEsol against r²SCAN": {"on_each_member's_sign": {"agree": 3, "disagree": 0, "too_close_to_tell": 1}, "on_each_pair's_order": {"agree": 6, "disagree": 0}, "mean_difference": 0.005, "mean_absolute_difference_as_percent_of_the_mean_size": 7.8, "mean_absolute_difference_in_changes_between_members_as_percent_of_their_mean_size": 7.9}}}]}